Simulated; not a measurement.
{"formula": "SrMg3Zn2", "space_group": "P6/mmm", "property": "plasma frequency and Fermi velocity", "method": {"name": "r²SCAN", "program": "The DFT code and BoltzTraP2 26.3.1", "known_error": "In our tests on 28 metals, its plasma frequencies missed the measured ones by 13% in the median and were mostly too high, most of all in the magnets Fe and FeSn, at 1.7 and 2.6 times the measured."}, "notes": ["BoltzTraP2 interpolated the bands from 777 irreducible k-points. The sums over the Fermi surface are at 300 K, without spin–orbit coupling. The plasma frequency is Drude's, unscreened. All electrons are taken to have one mean free path λ, which isn't calculated. Correlations that make electrons heavier are left out."], "values": {"plasma_frequency_eV": 4.49, "rms_fermi_velocity_1e5_m_per_s": 6.26, "resistivity_times_mean_free_path_1e-16_ohm_m2": 16.6, "lowest_plasma_frequency_eV": 4.13, "highest_plasma_frequency_eV": 5.14, "resistivity_times_mean_free_path_along_best_axis_1e-16_ohm_m2": 12.7, "resistivity_times_mean_free_path_along_worst_axis_1e-16_ohm_m2": 19.6}, "structure": {"cell": {"a": 10.334, "c": 4.588}, "sites": [["Sr", "1a", 0, 0, 0], ["Sr", "2d", "1/3", "2/3", 0.5], ["Mg", "3f", 0.5, 0, 0], ["Mg", "6k", 0.2979, 0, 0.5], ["Zn", "6l", 0.1867, 0.3734, 0]], "relaxed_in": "r²SCAN", "starting_structure": "a calculated one from the Alexandria database"}, "ground_state": {"method": "r²SCAN", "program": "dft", "energy_above_hull_meV_per_atom": 0, "magnetic_order": "none"}, "notes_on_the_results": {"notes": ["The plasma frequency is 4.13 eV in the ab plane and 5.14 along c, with a root mean square of 4.49. On their own k-mesh, these sums have 0.46 states per eV and atom at the Fermi level.", "The resistivity times λ is 19.6 × 10⁻¹⁶ Ω m² in the ab plane and 12.7 along c, with a harmonic mean of 16.6."]}, "run_times": {"this_property": ["r²SCAN single point with band energies, 9 runs (18 atoms, 144 k-points): from 14 s (bands at 30 k-points) to 51 s (bands at 777 k-points) on 16 vCPUs (AMD EPYC), summing to 4.2 min.", "BoltzTraP2, band interpolation and Boltzmann transport, 5 runs (18 atoms): from 4 s (10 bands, 30 irreducible k-points) to 11 s (11 bands, 777 irreducible k-points) on 4 vCPUs (Intel Xeon), summing to 35 s.", "Together these used 69 vCPU-minutes."]}}